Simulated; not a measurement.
{"material": "A free film of monoclinic (P2₁/c) HfO2 with (110) faces, 6 layers of cations thick, at its crystal's own lattice, bare", "series": ["A free film of monoclinic (P2₁/c) HfO2 with (110) faces, at its crystal's own lattice, bare. What changes is the thickness.", "A free film of HfO2 with faces that come from the fluorite cube's {110}, 6 layers of cations thick, at its crystal's own lattice, bare. What changes is the phase and its face.", "A free film of a compound in the phase monoclinic (P2₁/c) with (110) faces, 6 layers of cations thick, at its crystal's own lattice, bare. What changes is the compound."], "method": "Plane-wave PAW DFT in VASP 6.6.1, with static nuclei and a 600 eV cutoff, on a neutral periodic film of Hf12O24 with 14 Å of vacuum and a dipole correction. It was cut from the crystal's r²SCAN+rVV10 structure (indexed on a cell of 5.087, 5.183 and 5.249 Å at 90.0°, 99.3° and 90.0°), with a face of 5.249 × 7.262 Å at 96.5°. Energies are on a 2×1 k-mesh that is shifted off Γ. Levels are on a 2×2 one with Γ, which can miss a band's edge, and so are HSE06's energies, as differences from r²SCAN+rVV10's. One-shot HSE06 is HSE06's energy and levels on r²SCAN+rVV10's orbitals, without self-consistency. There is no vibrational energy, substrate or electrode. The learned potential PET-MAD, with an electrostatic term of ours, relaxed 408 arrangements of a face on 2 cuts of the crystal, with the inside held, and then 21 whole films. It also relaxed 1 start made from the forms that like films take at another thickness or strain, in a smaller cell or in a like compound. With steps from PET-MAD, r²SCAN+rVV10 relaxed 1 structure. No larger cell was searched, and no other phase unless this film or a like one fell into it. Every atom was free, with no symmetry. The other functionals' values are single points on that structure and on its crystal's. By our own marks, a film keeps its phase if at most a twentieth of its middle layers' bonds break, as few are new, and as vectors they lie within 0.42 Å of the crystal's on average. A bond that moves by over 1.2 Å counts as broken.", "known_errors": ["r²SCAN+rVV10's bare surface energies, as means over Wulff shapes, against 17 measured on oxides, nearly all by calorimetry on powders: 28% off on average (our mark is 25%), and 7 are too large in size; the changes between them are 79% off (mark 50%), and 37 of 49 go the right way. This missed our marks. The measurements disagree too: monoclinic ZrO2 has 3.45 J/m² by its heat of solution (Radha et al., 2009), and 1.93 by that of adsorbing water (Drazin and Castro, 2015).", "r²SCAN+rVV10's shifts of the outer atoms, against 18 from diffraction on TiO2, Al2O3, MgO and ZnO: 64% off on average (our mark is 40%), and 12 are too large in size; 16 of 18 have the right sign. This missed our marks.", "The crystals' ionisation energies in HSE06, one-shot or self-consistent, against 9 from photoemission on oxides and GaN: 7% off on average (our mark is 10%), and 3 are too large in size; the changes between them are 71% off (mark 50%), and 24 of 27 go the right way. This missed our marks.", "A search with twice the effort, from another seed, found a lower form, by over 0.02 J/m², in 0 of 40 bare films that keep their phase. The largest gain was 0.00 J/m², or 0% of their mean surface energy.", "The records give the forms so found, but a film with no such start may have missed as much.", "In PBEsol, Quantum ESPRESSO's energies for each area differ from VASP's by 1.1% on average, in 82 of our bare films.", "On average over the 348 of our bare HfO2 films that had both, one-shot HSE06 differs from self-consistent HSE06 by 0.3% in the energy for each area, +0.05 eV (+0.6%) in the ionisation energy and +0.13 eV (+2.5%) in the gap.", "Another code, our DFT code, with its own PAW files, puts the polar, antipolar and tetragonal crystals' r²SCAN+rVV10 energies over the monoclinic's within 2.1 meV per cation of VASP's, and within 3.5%."], "thickness_at_the_crystal's_density_nm": 1.08, "r²SCAN+rVV10_phase": "Of the 50 bonds that its middle has as cut, it has broken 0, and it has made 0 new. As vectors they lie 0.14 Å from the crystal's. The coordination there is 6.7. So it keeps its phase.", "energies": {"about": "The film's energy over that of its crystal, for the area of its two faces, so it's their mean.", "surface_energy_J_per_m2": {"r²SCAN+rVV10": 1.887, "r²SCAN": 1.652, "PBEsol": 1.519, "LDA": 1.709, "one-shot HSE06": 1.505, "HSE06": 1.5, "spread_as_percent_of_the_main_value": 21}, "the_compound's_usual_phase": "monoclinic (P2₁/c)", "the_film's_energy_over_that_phase's_crystal_meV_per_cation": {"r²SCAN+rVV10": 743.5, "r²SCAN": 650.7, "PBEsol": 598.5, "LDA": 673.2, "one-shot HSE06": 593.1, "HSE06": 590.8}}, "r²SCAN+rVV10_stress": {"about": "The film's stress beyond its crystal's, as the mean of its two faces. It's positive where a face would shrink, and x is along the cell's first axis.", "surface_stress_N_per_m": {"xx": -2.41, "yy": 1.75, "xy": 0.17}}, "levels_eV": {"the_top's_vacuum_over_the_bottom's": {"r²SCAN+rVV10": 0.0, "r²SCAN": 0.0, "PBEsol": 0.0, "LDA": 0.0, "HSE06": 0.0}, "about_the_edges": "Against the vacuum beside each face. The film's own edges are its last filled and first empty levels, wherever in the film they lie. The crystal's edges are those of the bulk, placed by the mean potential at the middle layers' cations, so they leave out surface states and confinement.", "the_film's_own_edges": {"r²SCAN+rVV10": {"top": {"ionisation_energy": 6.11, "electron_affinity": 1.8}, "bottom": {"ionisation_energy": 6.12, "electron_affinity": 1.8}, "gap": 4.32}, "one-shot HSE06": {"top": {"ionisation_energy": 6.86, "electron_affinity": 1.53}, "bottom": {"ionisation_energy": 6.86, "electron_affinity": 1.53}, "gap": 5.33}, "HSE06": {"top": {"ionisation_energy": 6.79, "electron_affinity": 1.59}, "bottom": {"ionisation_energy": 6.79, "electron_affinity": 1.59}, "gap": 5.2}}, "the_crystal's_edges": {"r²SCAN+rVV10": {"top": {"ionisation_energy": 6.17, "electron_affinity": 1.62}, "bottom": {"ionisation_energy": 6.17, "electron_affinity": 1.62}, "gap": 4.56}, "one-shot HSE06": {"top": {"ionisation_energy": 6.91, "electron_affinity": 1.15}, "bottom": {"ionisation_energy": 6.91, "electron_affinity": 1.16}, "gap": 5.75}, "HSE06": {"top": {"ionisation_energy": 6.84, "electron_affinity": 1.18}, "bottom": {"ionisation_energy": 6.84, "electron_affinity": 1.18}, "gap": 5.65}}}, "r²SCAN+rVV10_structure": {"about": "Coordinations are Hoppe's effective ones, with their weighted bond lengths. An anion's charge is Bader's, with its hydrogens'. A face's anions are those down to 1.2 Å under its outer layer of cations.", "space_group_within_0.05_A": "P-1", "its_cut_leaves_two_like_faces": true, "the_crystal": {"coordination": 6.8, "bond_A": 2.125, "bader_charge_e": 2.65, "anions": ["4 O on 3 cations at 2.08 Å, -1.30 e", "4 O on 4 cations at 2.19 Å, -1.35 e"]}, "layers_of_cations_from_the_top": {"coordination": [5.3, 6.5, 6.7, 6.7, 6.5, 5.3], "bond_A": [2.063, 2.121, 2.116, 2.116, 2.121, 2.063], "bader_charge_e": [2.58, 2.63, 2.64, 2.64, 2.63, 2.58]}, "spacings_between_them_A": [1.243, 2.28, 1.375, 2.28, 1.243], "their_changes_from_the_crystal's_percent": [-17.3, 8.5, -8.6, 8.5, -17.3], "each_face's_anions_and_any_foreign_ones_inside": {"top": ["1 O on 2 cations at 1.98 Å, -1.25 e", "4 O on 3 cations at 2.10 Å, -1.31 e"], "bottom": ["1 O on 2 cations at 1.98 Å, -1.25 e", "4 O on 3 cations at 2.10 Å, -1.31 e"]}, "cell_A": [[5.249, 0.0, 0.0], [-0.822, 7.215, 0.0], [0.0, 0.0, 23.3]], "fractional_positions": {"O": "0.4437 0.0340 0.6999; 0.9701 0.0486 0.6974; 0.5695 0.4414 0.6945; 0.0919 0.5287 0.6844; 0.8311 0.7711 0.6367; 0.3449 0.8372 0.6125; 0.9724 0.2584 0.6098; 0.4679 0.2486 0.6050; 0.5493 0.5533 0.5489; 0.0529 0.5643 0.5458; 0.6856 0.9603 0.5417; 0.1989 0.0413 0.5170; 0.9121 0.2836 0.4830; 0.4253 0.3646 0.4583; 0.0580 0.7606 0.4542; 0.5616 0.7716 0.4511; 0.6431 0.0762 0.3950; 0.1386 0.0664 0.3902; 0.7659 0.4877 0.3875; 0.2798 0.5537 0.3633; 0.0190 0.7961 0.3156; 0.5414 0.8835 0.3055; 0.1408 0.2762 0.3026; 0.6672 0.2908 0.3001", "Hf": "0.1563 0.8158 0.6835; 0.2501 0.2734 0.6780; 0.6914 0.0226 0.6306; 0.7699 0.4906 0.6241; 0.2433 0.3215 0.5338; 0.3324 0.7908 0.5252; 0.7785 0.5341 0.4748; 0.8677 0.0034 0.4662; 0.3410 0.8342 0.3759; 0.4196 0.3022 0.3694; 0.8609 0.0515 0.3220; 0.9546 0.5090 0.3165"}}, "run_times": ["a crystal's r²SCAN+rVV10 relaxation in VASP, with steps from PET-MAD, 3 runs (12 to 24 atoms): 415 to 482 s each on 16 vCPUs (AMD EPYC).", "a search of the faces with the learned potential PET-MAD, 3 runs (36 atoms): 173 to 302 s each on 16 vCPUs (Intel Xeon).", "a film's r²SCAN+rVV10 relaxation in VASP, with steps from PET-MAD (36 atoms): 424 s on 16 vCPUs (AMD EPYC).", "relaxations with the learned potential PET-MAD, 2 runs (36 atoms): 16 to 32 s each on 8 vCPUs (AMD EPYC).", "a film's single points in VASP, in r²SCAN+rVV10, r²SCAN, PBEsol and the LDA, with Bader's charges by critic2 (36 atoms): 394 s on 16 vCPUs (Intel Xeon).", "a film's one-shot HSE06 single point in VASP, after one in r²SCAN+rVV10 (36 atoms): 393 s on 16 vCPUs (AMD EPYC).", "a film's HSE06 single point in VASP, after one in r²SCAN+rVV10 (36 atoms): 1,773 s on 32 vCPUs (AMD EPYC).", "a crystal's single points in VASP, in r²SCAN+rVV10, r²SCAN, PBEsol and the LDA, with Bader's charges by critic2 (12 atoms): 161 s on 8 vCPUs (AMD EPYC).", "a crystal's one-shot HSE06 single point in VASP, after one in r²SCAN+rVV10, 2 runs (12 atoms): 135 to 168 s each on 8 vCPUs (AMD EPYC).", "a crystal's HSE06 single point in VASP, after one in r²SCAN+rVV10, 2 runs (12 atoms): 583 to 1,142 s each on 32 vCPUs (AMD EPYC).", "a crystal's single points in VASP, in r²SCAN+rVV10, r²SCAN, PBEsol and the LDA, with Bader's charges by critic2 (12 atoms): 176 s on 16 vCPUs (AMD EPYC).", "a crystal's r²SCAN+rVV10 relaxation in VASP, with steps from PET-MAD, 6 runs (12 atoms): 264 to 519 s each on 8 vCPUs (AMD EPYC)."]}